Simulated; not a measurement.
{"formula": "CsCrTe2", "space_group": "R3m", "property": "magnetic ground state among collinear orders", "method": {"name": "r²SCAN+rVV10", "program": "dft", "known_error": "On insulators without a U in our tests, it told rightly whether a magnet has a net moment or is an antiferromagnet in 124 of 135, missed measured ordered moments by 0.4 μB on average, and gave an order to 9 of 22 that really have none. Its competing phases and elements may have used any of our builds. Put on one zero, their energies agreed within 0.13 meV per atom in nine of ten, but about one magnetic run in fifty ended in another state."}, "notes": ["The moments are spins alone, and a site's is that within a sphere whose radius is about 0.4 of its atom's shortest bond.", "A label such as Te1 counts that element's sites, in the structure's order.", "The values with spin–orbit coupling rest on a further run, with no atom moved and the spins started along c. All the others leave it out.", "Without a U, the gap in r²SCAN+rVV10 of a compound with moments on an open d shell can be several times too narrow.", "With spin–orbit coupling a gap in r²SCAN+rVV10 is usually too narrow, so it needn't be nearer the real one than the gap without."], "caution": "Some of these results are doubtful; see the notes after them.", "values": {"magnetic_order": "antiferromagnetic", "kind_of_order_is_decided_in_this_method": false, "net_moment_μB_per_formula_unit": 0.0, "site_moments_μB": {"Cr": [3.25, -3.25], "Te1": [0.15, -0.15], "Te2": [0.15, -0.15]}, "with_spin_orbit": {"sizes_of_spin_moments_μB": {"Cr": 3.26, "Te": 0.15}}, "without_it_on_the_same_k_points": {"sizes_of_spin_moments_μB": {"Cr": 3.25, "Te": 0.15}}, "list_of_orders": [{"order": "the ground state's order (spins opposed in none of the Cr–Cr pairs at 4.16 Å and all at 8.91 Å)", "energy_meV_per_magnetic_atom": -0.7}, {"order": "spins opposed in none of the Cr–Cr pairs at 4.16 Å and half at 8.91 Å", "energy_meV_per_magnetic_atom": -0.2}, {"order": "parallel spins", "energy_meV_per_magnetic_atom": 0}, {"order": "spins opposed in 1/3 of the Cr–Cr pairs at 4.16 Å and 1/6 at 8.91 Å", "energy_meV_per_magnetic_atom": 32}]}, "structure": {"cell": {"a": 4.159, "c": 25.749}, "sites": [["Cs", "3a", 0, 0, 0], ["Cr", "3a", 0, 0, 0.1678], ["Te", "3a", 0, 0, 0.5564], ["Te", "3a", 0, 0, 0.7788]], "relaxed_in": "r²SCAN+rVV10", "starting_structure": "a calculated one, made by putting other elements into a structure from the Materials Project or the Crystallography Open Database and relaxing it with the learned potential PET-OMat"}, "ground_state": {"method": "r²SCAN+rVV10", "program": "dft", "energy_above_hull_meV_per_atom": 0}, "notes_on_the_results": {"notes": ["By their coarse meshes of k-points, the list's energies can be several meV off.", "The magnetic order is undecided, since the lowest states are too close to rank with confidence. One of them has a net moment of 3.0 μB per formula unit, and the values are for another. Spins are parallel out to 8.32 Å, and opposed in all of the Cr–Cr pairs at 8.91 Å and in all at 9.83 Å. The spins form alternating (001) layers, 8.6 Å apart.", "This is the lowest state found from seven collinear starts. The list's distances and energies, per Cr, are from rougher runs with fewer k-points, on the structure relaxed from parallel spins. With the full k-points, and relaxed only where that promised a gain, this state lies 0.4 meV per Cr below parallel spins. Relaxing this order promised next to no gain, so its structure is the one to which the parallel start relaxed. The gap depends on the order: in r²SCAN+rVV10 and on the same k-points, another state, with a net moment of 3.0 μB per formula unit, has a gap that is 0.07 eV narrower. The list leaves out further states, from +72 up."]}}